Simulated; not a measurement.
{"formula": "NaZn(SO4)F", "space_group": "C2/c", "property": "dielectric response", "method": {"name": "r²SCAN perturbation theory, at 0 K", "program": "dft", "known_error": "In our tests against measurements, in r²SCAN, electronic permittivities of main-group and closed-shell compounds were typically 4% too high (65 crystals)."}, "notes": ["The indices and the reflectance, at normal incidence, hold well below the gap and above the vibrations, and the polarisability is by Clausius and Mossotti's relation. A single permittivity is a mean over directions, and the single index and the reflectance follow from the mean electronic permittivity. The principal indices are listed lowest first, and the birefringence is their spread.", "Tensors have x along a and y in the plane of a and b, and a Born tensor is that of the atom at its site's listed position, with a row for each direction of the field. An element's sites are numbered in the structure's order.", "The listed frequencies are harmonic, at Γ and transverse, with each degenerate set given once. Stability away from Γ wasn't calculated.", "The remaining notes are on the crystal's structure and ground state.", "The gap in r²SCAN is typically 20 to 30% too narrow, by our tests."], "caution": "Some of these results are doubtful; see the notes after them.", "structure": {"cell": {"a": 6.638, "b": 8.617, "c": 7.083, "beta": 114.08}, "sites": [["Na", "4e", 0, 0.3356, 0.25], ["Zn", "4a", 0, 0, 0], ["S", "4e", 0, 0.6799, 0.25], ["O", "8f", 0.1067, 0.2216, 0.6446], ["O", "8f", 0.1654, 0.4218, 0.9054], ["F", "4e", 0, 0.0852, 0.25]], "relaxed_in": "r²SCAN", "starting_structure": "a calculated one from the Materials Project"}, "values": {"static_permittivity": null, "electronic_permittivity": 2.52, "ionic_permittivity": null, "refractive_index": 1.59, "principal_refractive_indices": [1.567, 1.597, 1.599], "birefringence": 0.032, "reflectance_below_the_gap": 0.052, "electronic_polarisability_Å3_per_formula_unit": 7.42, "static_permittivity_tensor": null, "electronic_permittivity_tensor": [[2.48, 0, 0.04], [0, 2.56, 0], [0.04, 0, 2.53]], "born_charges_e": [{"site": "Na", "mean": 1.14, "tensor": [[1.18, 0, -0.05], [0, 1.17, 0], [-0.1, 0, 1.07]]}, {"site": "Zn", "mean": 2.44, "tensor": [[2.31, 0.42, -0.11], [0.42, 2.51, -0.13], [0.25, -0.06, 2.49]]}, {"site": "S", "mean": 3.56, "tensor": [[3.37, 0, 0.57], [0, 3.67, 0], [-0.17, 0, 3.64]]}, {"site": "O1", "mean": -1.49, "tensor": [[-1.47, 0.48, 0.28], [0.54, -1.68, -0.51], [0.38, -0.5, -1.34]]}, {"site": "O2", "mean": -1.51, "tensor": [[-1.48, -0.52, -0.66], [-0.43, -1.51, -0.54], [-0.49, -0.54, -1.55]]}, {"site": "F", "mean": -1.12, "tensor": [[-0.97, 0, 0.35], [0, -0.97, 0], [0.23, 0, -1.41]]}], "infrared_active_frequencies_cm-1": [22, 96, 104, 137, 147, 156, 164, 177, 186, 211, 225, 256, 300, 403, 450, 490, 541, 589, 611, 621, 981, 1081, 1086, 1099], "permittivity_that_each_adds": null, "other_optical_frequencies_cm-1": [34, 100, 118, 126, 160, 197, 209, 226, 231, 251, 356, 434, 474, 477, 613, 618, 622, 985, 1071, 1074, 1144], "highest_polar_longitudinal_frequency_cm-1": 1193}, "ground_state": {"method": "r²SCAN", "program": "dft", "energy_above_hull_meV_per_atom": 0, "magnetic_order": "none"}, "notes_on_the_results": {"notes": ["The static permittivity is too unsure to count as a result. A polar vibration, at 22 cm⁻¹, is too near zero to tell whether the crystal would distort, since for such a vibration a real frequency under 27 cm⁻¹ can't be told from an imaginary one. As calculated, the static permittivity would be 8.26 along b, and from 10.7 to 68.9 in the plane of a and c, with a mean of 29.3. The polar vibrations' mean frequency, weighted by what each adds and taken over inverse squares, is only roughly 25 cm⁻¹.", "The lowest optical vibration's kinetic energy is 83% Na and 10% Zn, and the highest one's 54% O and 44% S.", "The structure's symmetry forbids piezoelectricity."]}, "run_times": {"this_property": ["r²SCAN DFPT Γ-point phonons, permittivity and Born charges with their ground state (16 atoms, 48 k-points, further k-points of its own for the field's response): 19 s on 16 vCPUs (AMD EPYC)."]}}